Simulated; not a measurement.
{"formula": "La4Ag5Sb7", "space_group": "I-42m", "property": "optical response and colour of a metal", "method": {"name": "r²SCAN+rVV10", "program": "dft", "known_error": "In our tests on 21 metals, its reflectance near 633 nm missed the measured one by 4 percentage points in the median, but by 19 to 28 in copper, TiN and AuAl₂, and in an earlier test by 38 in VN."}, "notes": ["The spectrum is that of independent particles, without local fields or spin–orbit coupling. The free electrons' damping isn't calculated, but taken as 0.1 eV. The transitions between bands are smeared by 0.1 eV, and their lifetimes, which would smooth peaks and dips, are left out.", "A reflectance is a flat surface's at normal incidence, and the colour is that of its mirror reflection in daylight. They and ε are means over polarisations. The film is free-standing and has that mean ε, and the sunlight is AM1.5G. The sphere is far smaller than the wavelength, and a value for a range is a mean over photon energy. The dip is the lowest clear local minimum from 390 to 750 nm, and its place is only rough.", "r²SCAN+rVV10 puts the filled d bands of Ag too high, so any transitions from them begin too low, in a true metal by some tenths of an eV. r²SCAN+rVV10 misplaces the f levels of La, so the transitions from or to them are unreliable.", "The lowest plasmon is taken as the first energy at which ε₁ rises through zero with an ε₂ under 2, or under 5 if that zero is sharp. The strongest peak of energy loss can lie far higher. Over 8 eV ε₁ often grazes zero, so the plasmon can be many eV wide, and another zero could have counted. Its energy hasn't been tested against measurement."], "structure": {"cell": {"a": 6.179, "c": 21.835}, "sites": [["La", "8i", 0.2433, 0.2433, 0.3815], ["Ag", "2a", 0, 0, 0], ["Ag", "4d", 0, 0.5, 0.25], ["Ag", "4e", 0, 0, 0.2515], ["Sb", "2b", 0, 0, 0.5], ["Sb", "4c", 0, 0.5, 0], ["Sb", "8i", 0.245, 0.245, 0.1649]], "relaxed_in": "r²SCAN+rVV10", "starting_structure": "a calculated one from the Alexandria database"}, "values": {"unscreened_plasma_energy_of_free_electrons_eV": 3.38, "least_unscreened_plasma_energy_over_polarisations_eV": 0.61, "polarisation_of_plasmon_and_onset": "across c", "lowest_plasmon_eV": 13.0, "interband_onset_eV": null, "reflectance_percent": {"450 nm": 48, "550 nm": 43, "633 nm": 45, "650 nm": 45}, "permittivity_at_633_nm": {"ε1": 6.6, "ε2": 16}, "dip_in_reflectance": {"wavelength_nm": 540, "reflectance_percent": 43}, "interband_ε2": {"0.5 eV": 17, "0.75 eV": 13, "1 eV": 16, "1.25 eV": 14, "1.5 eV": 17, "2 eV": 15, "3 eV": 17, "5 eV": 8.0}, "colour_CIELAB": {"L*": 72, "a*": 2, "b*": -5, "C*": 5}, "sunlight_absorbed_by_an_opaque_piece_percent": 51, "daylight_through_a_10_nm_film_percent": 29, "width_of_hyperbolic_range_eV": 0.34, "absorption_of_a_small_sphere_in_water_um2_per_um3": {"400 to 700 nm": 12, "700 to 1350 nm": 5.9}, "mean_interband_ε2_from_800_to_2500_nm": 15}, "ground_state": {"method": "r²SCAN+rVV10", "program": "dft", "energy_above_hull_meV_per_atom": 44, "magnetic_order": "none"}, "notes_on_the_results": {"notes": ["The free electrons' plasma energy is 3.38 eV (4.1 across c and 0.6 along c). The plasmon is given for light polarised across c, where the crystal conducts best. That polarisation's ε₁ first rises through zero at 1.18 eV, but with an ε₂ of 17 that is too damped to count as a plasmon. The lowest zero that is sharp, or has little loss, is the plasmon at 13.00 eV.", "Up to 8 eV, the mean ε₂ of the transitions between bands has a local peak of 18 at 2.6 eV. For light polarised across c, the ε₂ of the transitions between bands is already over 1 at 0.3 eV, the lowest energy that is looked at, so no onset is given. A clear window, in which it stays under 1 just above the plasmon, is looked for only where the plasmon lies under 5 eV.", "At 633 nm, depending on the polarisation, it reflects 43% across c and 48% along c, a contrast of 5 points.", "The absorption of a small sphere of it in water has no strong, clear peak between 0.5 and 5 eV, but rises to 64 μm² per μm³ by 5 eV. The sphere's plasmon needs ε₁ near −3.5 and a small ε₂.", "From 0.3 eV, the lowest energy that is looked at, to 0.64 eV the crystal is hyperbolic: ε₁ is negative for one polarisation and positive for another, and in both larger in size than ε₂. The loss matters least at 0.32 eV, where ε is −139 + 74i across c and 18 + 5.4i along c. Its upper end is set by the negative ε₁, and just beyond it ε is −24 + 24i across c."]}, "run_times": {"this_property": ["r²SCAN+rVV10 single point with independent-particle optics (16 atoms, 147 k-points, 286 bands, k·p interpolation between the k-points): 4.9 min on 4 vCPUs (AMD EPYC)."]}}